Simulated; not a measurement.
{"formula": "SrMnAgP", "space_group": "P4/nmm", "property": "magnetocrystalline anisotropy and orbital moments", "method": {"name": "r²SCAN with spin–orbit coupling, in the projected form, by second variation, summed by tetrahedra", "program": "dft", "known_error": "On 20 ferromagnetic metals in our tests, given their measured structures and orders, it had the measured easy direction for 16 and the anisotropy constant within a factor of two for 10, but another order can reverse its sign. r²SCAN has no unique form for spins that can tilt. On 60 random magnets with small cells, in the DFT code but with smearing, older PAW data and coarser k-meshes, the spin–orbit part in its multicollinear form, which we trust less, differed from the projected form's by a median of 21%, and had the other sign for 6. In the projected form, second variation came within 10% of self-consistent runs for 56 of the 58 of those that had both."}, "notes": ["In the calculated order, spins are opposed in all of the Mn–Mn pairs at 2.79 Å and in none at 3.94 Å. The real crystal's pattern can be another.", "The anisotropy is for 0 K, and includes the dipolar energy. We haven't tested the orbital moments against measurements.", "The remaining notes are on the crystal's structure and ground state.", "r²SCAN can give a metal moments that are too large, or that the real one lacks, and can choose the wrong order."], "structure": {"origin_choice": 2, "cell": {"a": 3.939, "c": 11.375}, "sites": [["Sr", "2c", 0.25, 0.25, 0.2609], ["Mn", "2a", 0.75, 0.25, 0], ["Ag", "2b", 0.75, 0.25, 0.5], ["P", "2c", 0.25, 0.25, 0.8747]], "relaxed_in": "r²SCAN", "starting_structure": "a calculated one from the Alexandria database"}, "values": {"anisotropy_constant_MJ_per_m3": 0.15, "anisotropy_energy_meV_per_magnetic_atom": 0.082, "easy_axis": "c", "direction_is_clear_of_the_k_point_error": true, "orbital_moments_μB": {"spins along c": {"Mn": 0.011}, "spins along a": {"Mn": 0.014}}}, "ground_state": {"method": "r²SCAN", "program": "dft", "energy_above_hull_meV_per_atom": 67, "magnetic_order": "antiferromagnetic"}, "notes_on_the_results": {"notes": ["Spin–orbit coupling is added to the collinear state by second variation. In r²SCAN the spin moments within atomic spheres are Mn ±3.57 μB.", "The easy axis is c. Spins at right angles to it, along a, cost 0.082 meV per magnetic atom more, so K = 0.148 MJ/m³, to within about 0.020 from the k-points and how they are summed.", "In meV per magnetic atom, the energy along a less that along c is made of +0.014 from spin–orbit coupling in second variation with smearing, +0.000 from removing the smearing and +0.068 from the dipolar fields between the atoms (without a sample's shape). Half the change in each element's spin–orbit energy is Sr −0.004, Mn +0.014, Ag +0.003, P +0.001. That splits what two elements cause together equally between them, and would add up to the first part if second order were exact.", "Orbital moments are means over a site's atoms, projected on orthogonalised (Löwdin) atomic orbitals, in second variation, and positive where parallel to the atom's spin.", "The dipolar part is summed over the spin density of the run without spin–orbit coupling. It leaves out each atom's field on itself, taking an atom to be all the points that lie nearest to it. With touching spheres as the atoms, it would be +0.070 meV per magnetic atom, in place of +0.068.", "In its projected form, r²SCAN sees the spin density only along the direction that is being tested, so a tilt of the spins away from that direction has no exchange field.", "The finest k-mesh has 2,304 points. The directions' energies are summed on it by tetrahedra, which have no smearing but converge more slowly with the k-mesh. The density, the spin and orbital moments and the elements' shares have a Gaussian smearing of 0.1 eV. The PAW data and the cutoff, of 528 eV, are the defaults of the DFT code."]}, "run_times": {"this_property": ["r²SCAN single point (8 atoms, 288 k-points, spin-polarised): 30 s on 4 vCPUs (Intel Xeon).", "NumPy and SciPy, dipolar sum over the spin density: 5 s on 4 vCPUs (Intel Xeon).", "r²SCAN single point with force-theorem magnetic anisotropy, continued from the converged state (8 atoms, 288 k-points, 2,304-point k-mesh for the non-self-consistent bands, spin-polarised): 4.2 min on 4 vCPUs (Intel Xeon).", "Together these used 19 vCPU-minutes."]}}